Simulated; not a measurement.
{"formula": "Zr2Co3CuAl2", "space_group": "P3m1", "property": "electric field gradients and quadrupole couplings", "method": {"name": "r²SCAN", "program": "dft", "known_error": "In our tests on 74 crystals, none a known magnet or with a U, 83 quadrupole couplings lay typically 10% from the measured ones, but small ones can be far off, and in four salts with nearly degenerate d orbitals Fe's Mössbauer splittings were mostly 1.6 to 3 times too large."}, "notes": ["The gradients are for atoms at rest. Vzz is the tensor's principal value of largest size. A coupling is the size of eQVzz/h, for the isotope's tabulated quadrupole moment Q (Stone, IAEA, INDC(NDS)-0833, 2021). A site's number counts its element's sites in the structure's order.", "The gradients are those of the magnetic state, whose order, uneven filling of the orbitals or slight distortion can give a site a gradient or an asymmetry that the structure's symmetry forbids. Where it makes a site's atoms differ, the largest is given. An NQR line leaves out the hyperfine field of that order, which would split it.", "The remaining notes are on the crystal's structure and ground state.", "r²SCAN puts the magnetic metals Cr, Fe and Co too low in energy beside many of their compounds, so one that has been made can seem unstable, most of all where that element is among its competing phases.", "r²SCAN can give a metal moments that are too large, or that the real one lacks, and can choose the wrong order."], "caution": "The crystal's structure or ground state is in some doubt; see the notes after the results.", "structure": {"cell": {"a": 4.166, "c": 7.932}, "sites": [["Zr", "1a", 0, 0, 0], ["Zr", "1b", "1/3", "2/3", 0.4834], ["Co", "1a", 0, 0, 0.341], ["Co", "1a", 0, 0, 0.6451], ["Co", "1b", "1/3", "2/3", 0.1486], ["Cu", "1b", "1/3", "2/3", 0.826], ["Al", "1c", "2/3", "1/3", 0.2358], ["Al", "1c", "2/3", "1/3", 0.7332]], "relaxed_in": "r²SCAN", "starting_structure": "a calculated one from the Open Quantum Materials Database"}, "values": {"sites": {"Zr1": {"Vzz_1e21_V_per_m2": -4.24, "asymmetry": 0.11, "isotope": "91Zr", "quadrupole_coupling_size_MHz": 18.0, "highest_NQR_line_MHz": 5.39}, "Zr2": {"Vzz_1e21_V_per_m2": -2.44, "asymmetry": 0.53, "isotope": "91Zr", "quadrupole_coupling_size_MHz": 10.4, "highest_NQR_line_MHz": 2.97}, "Co1": {"Vzz_1e21_V_per_m2": -1.38, "asymmetry": 0.15, "isotope": "59Co", "quadrupole_coupling_size_MHz": 14.0, "highest_NQR_line_MHz": 3.0}, "Co2": {"Vzz_1e21_V_per_m2": 1.0, "asymmetry": 0.66, "isotope": "59Co", "quadrupole_coupling_size_MHz": 10.1, "highest_NQR_line_MHz": 2.07}, "Co3": {"Vzz_1e21_V_per_m2": -2.98, "asymmetry": 0.06, "isotope": "59Co", "quadrupole_coupling_size_MHz": 30.3, "highest_NQR_line_MHz": 6.48}, "Cu": {"Vzz_1e21_V_per_m2": -2.51, "asymmetry": 0.15, "Vzz_axis": "along c (along its bonds to Co and Zr)", "isotope": "63Cu", "quadrupole_coupling_size_MHz": 13.3, "highest_NQR_line_MHz": 6.69}, "Al1": {"Vzz_1e21_V_per_m2": 2.98, "asymmetry": 0.13, "isotope": "27Al", "quadrupole_coupling_size_MHz": 10.6, "highest_NQR_line_MHz": 3.16}, "Al2": {"Vzz_1e21_V_per_m2": 3.85, "asymmetry": 0.01, "isotope": "27Al", "quadrupole_coupling_size_MHz": 13.6, "highest_NQR_line_MHz": 4.09}}}, "ground_state": {"method": "r²SCAN", "program": "dft", "energy_above_hull_meV_per_atom": 114, "magnetic_order": "antiferromagnetic"}, "notes_on_the_results": {"notes": ["By Löwdin's projections, Cu's d orbitals hold 9.65 electrons, and dxy + dx²−y² − (dxz + dyz)/2 − dz² is 0.00, with z along the axis of Vzz. These counts move charge from anions to cations, so they compare only between sites with like neighbours, and to about 0.03 electron. A positive imbalance makes Vzz more positive, but uneven p orbitals, which aren't counted, often outweigh it.", "At Zr1, Zr2, Co1, Co2, Co3, Al1 and Al2, a coarser mesh of k-points may change the gradient by up to a quarter, or by 0.04 × 10²¹ V/m² where it is small.", "The remaining notes are on the crystal's structure and ground state.", "In its magnetic order, a distortion strains the crystal by up to 0.2%, which is averaged out in the structure that is given."]}, "run_times": {"this_property": ["r²SCAN single point with electric field gradients, 2 runs (16 atoms, spin-polarised): 3.8 min (384 k-points) and 6.5 min (800 k-points) on 16 vCPUs (Intel Xeon).", "r²SCAN single point (16 atoms, 384 k-points, spin-polarised): 2.6 min on 16 vCPUs (Intel Xeon).", "Together these used 3.4 vCPU-hours."]}}